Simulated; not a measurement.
{"formula": "Pb5Zr3Ti2O15", "space_group": "Cmm2", "property": "elastic stiffness", "method": {"name": "r²SCAN, from the stresses under small strains with the atoms relaxed, at 0 K", "program": "dft", "known_error": "In our tests of r²SCAN on semiconductors and insulators without moments, the bulk modulus was typically 6% from the measured one (167 crystals), and the shear modulus 4%, mostly too high (57)."}, "notes": ["The values leave out spin–orbit coupling.", "The remaining notes are on the crystal's structure and ground state.", "The gap in r²SCAN is typically 20 to 30% too narrow, by our tests."], "caution": "Some of these results are doubtful; see the notes after them.", "structure": {"cell": {"a": 5.692, "b": 28.485, "c": 4.302}, "sites": [["Pb", "2a", 0, 0, 0], ["Pb", "4e", 0, 0.2032, 0.013], ["Pb", "4e", 0, 0.3966, 0.0047], ["Zr", "2b", 0, 0.5, 0.5669], ["Zr", "4e", 0, 0.1037, 0.5698], ["Ti", "4e", 0, 0.2977, 0.5634], ["O", "2b", 0, 0.5, 0.1097], ["O", "4c", 0.25, 0.25, 0.6584], ["O", "4e", 0, 0.1043, 0.1116], ["O", "4e", 0, 0.2967, 0.157], ["O", "8f", 0.2369, 0.3457, 0.6531], ["O", "8f", 0.2477, 0.0516, 0.6506]], "relaxed_in": "r²SCAN", "starting_structure": "a calculated one from the Materials Project"}, "values": {"bulk_modulus_GPa": null, "shear_modulus_GPa": null, "young_modulus_GPa": null, "poisson_ratio": null, "elastically_stable": null, "elastic_constants_GPa": null, "density_g_per_cm3": 7.83}, "ground_state": {"method": "r²SCAN", "program": "dft", "energy_above_hull_meV_per_atom": 31, "magnetic_order": "none"}, "notes_on_the_results": {"notes": ["A strain of about 1% moves atoms by up to 0.31 Å, too far for the stresses to be taken as linear in it, so there are no reliable elastic constants. The crystal is very soft along that motion, or unstable. Atoms of the site Pb1, counting that element's sites in the structure's order, move furthest, one of them roughly along a, under the strain ε₁ = +1%, ε₅ = +1.5% (x along a and y in the plane of a and b).", "A linear fit to the stresses all the same gives, in GPa, C₁₁ = 232, C₁₂ = 74.9, C₁₃ = 89.3, C₂₂ = 249, C₂₃ = 86.3, C₃₃ = 112, C₄₄ = 41.5, C₅₅ = 21.0, C₆₆ = 66.2 (atoms relaxed under strains of about 1%, x along a and y in the plane of a and b). Hill's mean of those gives a bulk modulus of 114 GPa and a shear modulus of 42.7 GPa. These numbers may be far off, and don't count as results.", "The remaining notes are on the crystal's structure and ground state.", "The crystal's relaxation began in space group Cm with 25 atoms in the primitive cell, and ended within 0.03 Å of the higher symmetry of space group Cmm2."]}, "run_times": {"this_property": ["r²SCAN relaxation in a fixed cell for the elastic constants, 8 runs (25 atoms, 50 k-points): from 41 s (8 steps) to 96 s (11 steps) on 16 vCPUs (AMD EPYC), summing to 9.3 min."]}}